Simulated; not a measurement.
{"formula": "C16H16I2O14Zn2", "space_group": "C2", "property": "Seebeck coefficient against doping and temperature", "of": {"carriers": "electrons"}, "method": {"name": "Boltzmann equation at a constant relaxation time, on HSE06's bands with spin–orbit coupling, as our own script fitted them to its levels and r²SCAN's", "program": "The DFT code and BoltzTraP2 26.3.1", "known_error": "In our only tests with gaps over 1 eV in r²SCAN, on three oxides and TiCoSb, whose gaps reach 2.2 eV, it fell short of all 14 measured coefficients, typically by a third. Our checks add no k-points between the lines that a note describes, so a value can occasionally be off by several times what they show, above all where many bands cross near an edge, as in a supercell."}, "notes": ["Each mass is that of one parabolic band with as many electrons and the same conductivity or Seebeck coefficient.", "The values without an axis are for grains of all orientations side by side. In so low a symmetry the axes are the conductivity's principal ones, which are found anew at each doping and temperature.", "While one sign of carrier conducts, the coefficient depends on how the relaxation time changes with energy, and not on its length. The second set of values has scattering in proportion to the density of states, which in doped crystals missed measurements by more, nearly always falling short, and sometimes had the wrong sign.", "The highest power factor is sought among the dopings of 10¹⁷ to 10²¹ per cm³ that give the coefficient the carriers' own sign, and leave the Fermi level within 0.5 eV of the gap.", "Doping only moves the Fermi level in the static crystal's bands, which is crude at 10²¹ per cm³. Phonon drag and polarons are left out, and whether the crystal can be so doped or so heated isn't calculated.", "The remaining notes are on the crystal's structure and ground state.", "The gap in r²SCAN+rVV10 is typically 20 to 30% too narrow, by our tests."], "caution": "Some of these results are doubtful; see the notes after them.", "values": {"net_doping_per_cm3": [1e+18, 1e+19, 1e+20, 1e+21], "seebeck_coefficient_microvolt_per_K": {"300 K": [-717, -519, -318, -98], "600 K": [-721, -522, -322, -104], "900 K": [-740, -542, -342, -137]}, "seebeck_coefficient_with_scattering_by_density_of_states_microvolt_per_K": {"300 K": [-752, -553, -354, -137], "600 K": [-748, -549, -349, -134], "900 K": [-777, -578, -380, -180]}, "seebeck_coefficient_by_axis_microvolt_per_K": {"best conducting": {"300 K": [-711, -512, -312, -90], "600 K": [-714, -516, -315, -96], "900 K": [-729, -530, -330, null]}, "second": {"300 K": [-725, -526, -326, -106], "600 K": [-724, -525, -325, -106], "900 K": [-739, -541, -341, null]}, "third": {"300 K": [-718, -520, -320, -100], "600 K": [-738, -540, -340, -134], "900 K": [-787, -589, -391, -201]}}, "conductivity_over_relaxation_time_1e18_per_ohm_m_s": {"300 K": [0.00092, 0.0092, 0.09, 0.73], "600 K": [0.00054, 0.0054, 0.053, 0.42], "900 K": [0.0004, 0.004, 0.039, 0.32]}, "conductivity_over_relaxation_time_by_axis_1e18_per_ohm_m_s": {"best conducting": {"300 K": [0.0014, 0.014, 0.13, 1.0], "600 K": [0.00076, 0.0076, 0.074, 0.57], "900 K": [0.00054, 0.0054, 0.053, 0.42]}, "second": {"300 K": [0.0011, 0.011, 0.11, 0.93], "600 K": [0.00069, 0.0069, 0.068, 0.55], "900 K": [0.00051, 0.0051, 0.05, 0.41]}, "third": {"300 K": [0.00028, 0.0028, 0.027, 0.22], "600 K": [0.00017, 0.0017, 0.017, 0.14], "900 K": [0.00015, 0.0015, 0.015, 0.13]}}, "fermi_level_above_the_conduction_band_bottom_eV": {"300 K": [-0.19, -0.13, -0.07, 0.0], "600 K": [-0.4, -0.28, -0.16, -0.03], "900 K": [-0.61, -0.44, -0.25, -0.05]}, "conductivity_mass_in_electron_masses": {"300 K": [31, 31, 31, 38], "600 K": [52, 52, 53, 67], "900 K": [70, 71, 72, 87]}, "seebeck_mass_in_electron_masses": {"300 K": [5.7, 5.6, 5.5, 3.5], "600 K": [2.9, 2.9, 2.8, 1.9], "900 K": [2.3, 2.3, 2.2, 1.8]}, "highest_power_factor_over_relaxation_time_1e10_W_per_m_K2_s": {"300 K": 1.3, "600 K": 0.77, "900 K": 0.72}, "doping_at_that_power_factor_per_cm3": {"300 K": 4e+20, "600 K": 4e+20, "900 K": 5e+20}, "seebeck_coefficient_at_that_power_factor_microvolt_per_K": {"300 K": -203, "600 K": -208, "900 K": -203}, "gap_of_these_bands_eV": 4.15}, "structure": {"cell": {"a": 10.79, "b": 9.592, "c": 11.205, "beta": 98.89}, "sites": [["Zn", "2a", 0, 0.0063, 0], ["Zn", "2a", 0, 0.4265, 0], ["H", "4c", 0.0567, 0.8098, 0.3663], ["H", "4c", 0.1052, 0.1, 0.7731], ["H", "4c", 0.1141, 0.6718, 0.0384], ["H", "4c", 0.147, 0.3261, 0.8503], ["H", "4c", 0.1706, 0.5891, 0.1523], ["H", "4c", 0.1624, 0.1868, 0.6785], ["H", "4c", 0.1752, 0.0171, 0.3066], ["H", "4c", 0.2142, 0.455, 0.9213], ["C", "4c", 0.0268, 0.7453, 0.6463], ["C", "4c", 0.0452, 0.6505, 0.5568], ["C", "4c", 0.0835, 0.8517, 0.8486], ["C", "4c", 0.1126, 0.7583, 0.7518], ["C", "4c", 0.1522, 0.5667, 0.5763], ["C", "4c", 0.1756, 0.1978, 0.1273], ["C", "4c", 0.2214, 0.6775, 0.7673], ["C", "4c", 0.2407, 0.5805, 0.6797], ["O", "4c", 0.0127, 0.9575, 0.8209], ["O", "4c", 0.0956, 0.5969, 0.0924], ["O", "4c", 0.1076, 0.3019, 0.1313], ["O", "4c", 0.133, 0.4152, 0.8886], ["O", "4c", 0.1254, 0.8254, 0.9572], ["O", "4c", 0.1692, 0.1697, 0.764], ["O", "4c", 0.1621, 0.1032, 0.0469], ["I", "4c", 0.1813, 0.4178, 0.4461]], "relaxed_in": "r²SCAN+rVV10", "starting_structure": "a measured one from the Crystallography Open Database"}, "ground_state": {"method": "r²SCAN+rVV10", "program": "dft", "energy_above_hull_meV_per_atom": 155, "magnetic_order": "none"}, "notes_on_the_results": {"notes": ["The electrons are so heavy that they may hop rather than move in bands, which the calculation assumes.", "The bands are r²SCAN's, corrected by a fit to HSE06's own levels at 27 k-points. Near the edges the fit misses a point that is left out of it by about 6 meV, on average.", "The bands have a gap of 4.15 eV, against a gap of 3.42 eV in r²SCAN with spin–orbit coupling.", "Within 0.3 eV of their bottom, the conduction bands have minima at the zone-boundary point k = (0.5, 0.5, −0.5) (one valley) and at the zone-boundary point k = (0, 0, 0.5) (one valley, 0.24 eV higher). Here k is in the reciprocal axes of the conventional cell. Valleys with a barrier of under 15 meV between them count as one. Where two bands cross, the interpolation can make the crossing look like a valley.", "The sums count the calculated bands' states within 1.2 eV of the band edges, with BoltzTraP2's limit on the Fermi function's argument (fd._FD_XMAX) set to 60. For the second set, our script finds the mean squared velocity at each energy in bins of 0.005 meV, on up to eight randomly shifted k-meshes.", "BoltzTraP2 interpolated the bands from 124 k-points that symmetry leaves distinct, and misses further points near the edges by about 1 meV. The crystal's lattice planes lie up to 11.1 Å apart, so each k-point near a band edge was put on a line of 12 across the zone, at right angles to those planes. As a check, the sums were repeated with lines of half as many, and with a Fourier series that is smoother from one line to the next, each time with other random shifts. That changes the given tables of Seebeck coefficients and conductivities by 2% or less, with a coefficient's size taken as at least 86 μV/K and at most 500. Any that it changes by over 5%, or doesn't give, is null, as is an axis's coefficient wherever its conductivity is. So is any mass or power factor that rests on one, or itself changes by over 10%, or whose best doping isn't settled."]}, "run_times": {"this_property": ["r²SCAN single point (50 atoms, 16 k-points): 30 s on 4 vCPUs (AMD EPYC).", "r²SCAN single point (50 atoms, 75 k-points): 32 s on 16 vCPUs (AMD EPYC).", "r²SCAN single point with band energies, 2 runs (50 atoms, 16 k-points): 25 s (bands at 28 k-points) and 41 s (bands at 55 k-points) on 16 vCPUs (AMD EPYC).", "r²SCAN+SOC single point with band energies, 4 runs (50 atoms, 16 k-points): from 31 s (bands at 4 k-points) to 1.7 min (bands at 24 k-points) on 16 vCPUs (Intel Xeon), summing to 4.2 min.", "Gaussian-process model of a hybrid's correction to the bands, 3 runs: 1 s each on 4 vCPUs (Intel Xeon), summing to 3 s.", "HSE06+SOC single point with band energies, 4 runs (50 atoms, 9 k-points, light settings): from 4.0 min to 6.3 min (both of those: bands at 6 k-points) on 32 vCPUs (Intel Xeon), summing to 20 min.", "r²SCAN+SOC single point with band energies, 2 runs (50 atoms, 16 k-points): 77 s (bands at 47 k-points) and 3.2 min (bands at 46 k-points) on 16 vCPUs (Intel Xeon).", "BoltzTraP2, band interpolation and Boltzmann transport, 3 runs (50 atoms, 28 bands): from 28 s (64 irreducible k-points) to 35 s (124 irreducible k-points) on 4 vCPUs (AMD EPYC), summing to 98 s.", "BoltzTraP2, band interpolation and search for valleys (50 atoms, 28 bands, 37 irreducible k-points): 3 s on 4 vCPUs (AMD EPYC).", "Together these used 14 vCPU-hours."]}}